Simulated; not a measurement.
{"formula": "Li3Si9B36C", "space_group": "R3m", "property": "optical response and colour of a metal", "method": {"name": "r²SCAN", "program": "dft", "known_error": "In our tests on 21 metals, its reflectance near 633 nm missed the measured one by 4 percentage points in the median, but by 19 to 28 in copper, TiN and AuAl₂, and in an earlier test by 38 in VN."}, "notes": ["The spectrum is that of independent particles, without local fields or spin–orbit coupling. The free electrons' damping isn't calculated, but taken as 0.1 eV. The transitions between bands are smeared by 0.1 eV, and their lifetimes, which would smooth peaks and dips, are left out.", "A reflectance is a flat surface's at normal incidence, and the colour is that of its mirror reflection in daylight. They and ε are means over polarisations. The film is free-standing and has that mean ε, and the sunlight is AM1.5G. The sphere is far smaller than the wavelength, and a value for a range is a mean over photon energy. The dip is the lowest clear local minimum from 390 to 750 nm, and its place is only rough.", "The lowest plasmon is taken as the first energy at which ε₁ rises through zero with an ε₂ under 2, or under 5 if that zero is sharp."], "values": {"unscreened_plasma_energy_of_free_electrons_eV": 1.89, "least_unscreened_plasma_energy_over_polarisations_eV": 1.67, "polarisation_of_plasmon_and_onset": "across c", "lowest_plasmon_eV": null, "interband_onset_eV": null, "reflectance_percent": {"450 nm": 21, "550 nm": 16, "633 nm": 16, "650 nm": 15}, "permittivity_at_633_nm": {"ε1": 4.8, "ε2": 1.9}, "dip_in_reflectance": {"wavelength_nm": 720, "reflectance_percent": 13}, "interband_ε2": {"0.5 eV": 21, "0.75 eV": 11, "1 eV": 7.7, "1.25 eV": 4.4, "1.5 eV": 2.9, "2 eV": 2.0, "3 eV": 0.46, "5 eV": 11}, "colour_CIELAB": {"L*": 48, "a*": 2, "b*": -8, "C*": 8}, "sunlight_absorbed_by_an_opaque_piece_percent": 73, "daylight_through_a_10_nm_film_percent": 82, "width_of_hyperbolic_range_eV": 0.0, "absorption_of_a_small_sphere_in_water_um2_per_um3": {"400 to 700 nm": 3.2, "700 to 1350 nm": 14}, "mean_interband_ε2_from_800_to_2500_nm": 8.1}, "structure": {"cell": {"a": 10.062, "c": 16.439}, "sites": [["Li", "9b", 0.16, 0.84, 0], ["Si", "3a", 0, 0, 0.1115], ["Si", "3a", 0, 0, 0.2529], ["Si", "3a", 0, 0, 0.6369], ["Si", "9b", 0.132, 0.868, 0.2878], ["Si", "9b", 0.2019, 0.7981, 0.7399], ["B", "9b", 0.098, 0.902, 0.5765], ["B", "9b", 0.147, 0.853, 0.4106], ["B", "9b", 0.1906, 0.8094, 0.6161], ["B", "9b", 0.2461, 0.7539, 0.4504], ["B", "18c", 0.0038, 0.1767, 0.8793], ["B", "18c", 0.0078, 0.3041, 0.5638], ["B", "18c", 0.0425, 0.3693, 0.4621], ["B", "18c", 0.1572, 0.4878, 0.1482], ["C", "3a", 0, 0, 0.7469]], "relaxed_in": "r²SCAN", "starting_structure": "a guess, made by putting other elements into another crystal's structure, and relaxing or resizing it with learned potentials"}, "ground_state": {"method": "r²SCAN", "program": "dft", "energy_above_hull_meV_per_atom": 24, "magnetic_order": "none"}, "notes_on_the_results": {"notes": ["The free electrons' plasma energy is 1.89 eV (2.0 across c and 1.7 along c). The plasmon is given for light polarised across c, where the crystal conducts best. That polarisation's ε₁ first rises through zero at 1.42 eV, but with an ε₂ of 3.2 that is too damped to count as a plasmon. With such a loss a zero counts only if its width is under a fifth of its energy, and this one's width is 0.57 eV. That polarisation has no plasmon up to 21 eV.", "Up to 8 eV, the mean ε₂ of the transitions between bands has a local peak of 14 at 6.0 eV. For light polarised across c, the ε₂ of the transitions between bands is already over 1 at 0.3 eV, the lowest energy that is looked at, so no onset is given. But it falls under 1 higher up. Counting only energies below 5 eV, it stays there longest from 2.24 eV, and that stretch ends at 3.32 eV.", "At 633 nm, depending on the polarisation, it reflects 13% across c and 21% along c, a contrast of 8 points.", "Between 0.5 and 5 eV, a small sphere of it in water absorbs with its most prominent peak at 1.30 eV, where its cross-section for each volume is 20 μm² per μm³ and ε is −1.4 + 4.4i for the polarisation that absorbs most. The sphere's plasmon needs ε₁ near −3.5 and a small ε₂.", "From 1.04 eV to 1.42 eV, ε₁ is negative for one polarisation and positive for another. But to count as hyperbolic it has to be larger in size than ε₂ in both, and no such range is 0.05 eV wide. Within that stretch it comes nearest at 1.16 eV, where ε is −3.1 + 6.3i across c and 2.0 + 4.1i along c.", "The remaining notes are on the crystal's structure and ground state.", "The ground state's Fermi level lies about 0.3 eV below a gap of about 2.5 eV, with 3 holes between them for every 49 atoms."]}, "run_times": {"this_property": ["r²SCAN single point with independent-particle optics (49 atoms, 175 k-points, 243 bands, k·p interpolation between the k-points): 1.8 min on 16 vCPUs (Intel Xeon)."]}}